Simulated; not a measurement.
{"fragment": "SiCl4", "formula": "SiCl4", "face": "Rh(111)", "about": "Part of a network of reactions for the thermal atomic layer deposition of Rh on itself. The slab was cut from the crystal at rev-vdW-DF2's lattice (a = 3.811 Å), and is 6.6 Å thick, with its lowest 50% of atoms held. In rev-vdW-DF2's tests of this slab with Cl, CO and an adatom, a finer k-mesh than the energies' moved an energy of adsorption by up to 0.01 eV (0.6%), a wider cell (where the site was the same) by 0.04 eV (2.1%), and more held layers by 0.06 eV (3.0%), where the percentages are of those energies' mean size. The clean slab has no moment in rev-vdW-DF2, but r²SCAN+rVV10 has a magnetic state that is 3 meV an atom lower, which isn't used.", "method": "Plane-wave PAW DFT. rev-vdW-DF2 made the structures and vibrations, from starts that learned potentials proposed, and r²SCAN+rVV10, optB88-vdW and RPBE are single points on those structures. optB88-vdW is close kin to rev-vdW-DF2, so their agreement shows little, and RPBE has no dispersion, so it binds large fragments too weakly. A star marks what is adsorbed. Each fragment is alone in its cell on a clean face, where a film that grows is crowded and rough. Energies are electronic, with no zero-point energy unless they say so. The slab is Rh64, with its lowest 32 atoms held, in a cell of 1.01 nm² by 25 Å, with a dipole correction. Its k-mesh is 2×2 shifted for structures and 3×3 shifted for energies, which are extrapolated from a Gaussian smearing of 0.2 eV. Each energy had a search for lower electronic states. rev-vdW-DF2's also tested for a magnet, and the other methods have spin only where it found one. Free molecules and solids were relaxed in rev-vdW-DF2 too, in cells and meshes of their own, and each method has one cutoff for them and the slab. Atoms count as bonded within 1.22 times the sum of their covalent radii plus 0.1 Å, and hollows of different stacking aren't told apart. Wavenumbers are with the slab held still, so by the reduced mass the stretch of a bond to one of its atoms is too low, by up to about half where that atom is much the lighter.", "search": "The learned potential PET-MAD relaxed 112 starts, which were made by bringing the free molecule down onto the face, so a form that lies behind a barrier isn't among them. It then tried 96 changes to the lowest. Another learned potential relaxed 144 more starts. DFT relaxed 4 of the proposed structures.", "known_errors": ["Against 9 binding energies of H, O and small molecules on Ru, Rh and Ir, derived from measurements, the mean absolute error was 0.33 eV (29% of the mean size) in rev-vdW-DF2, 0.49 (43%) in r²SCAN+rVV10, 0.33 (29%) in optB88-vdW and 0.29 (25%) in RPBE. In rev-vdW-DF2, all of them were too strong. RPBE's error is mostly that of NH₃ and two alkanes, which it binds too weakly or not at all. In rev-vdW-DF2, 7 differences between them of over 0.2 eV (0.61 on average) were 25% off, and 100% had the right sign. So rev-vdW-DF2 missed our pass mark (0.2 eV and 25%, with differences under 50% off and 85% right in sign). Trends between faces are barely tested. No measured case had a halogen, a precursor or a large ligand, or was on Mo or a compound.", "A random 75 early fragments were searched again, about three times as hard and from another seed. In rev-vdW-DF2 that found a state over 0.1 eV lower (3% of a mean formation energy) in 6 of them, by at most 0.8 eV. The larger ones among them had had about 50 to 65 starts on PET-MAD, where later ones have 112."], "adsorption_energy_eV": {"reaction": "SiCl4(g) → SiCl4*", "rev-vdW-DF2": -0.55, "r²SCAN+rVV10": -0.79, "optB88-vdW": -0.65, "RPBE": 0.54, "range": "1.33 eV, 210% of their mean size (0.24 eV without RPBE)", "signs": "differ, but only by RPBE's"}, "formation_energy_eV": {"reaction": "4 HCl(g) + SiH4(g) → SiCl4* + 4 H2(g)", "rev-vdW-DF2": -3.7, "r²SCAN+rVV10": -4.11, "optB88-vdW": -3.91, "RPBE": -2.21, "range": "1.90 eV, 55% of their mean size (0.41 eV without RPBE)", "signs": "agree"}, "desorption": {"about": "Whole, by detailed balance with an ideal gas, assuming that every collision sticks with no barrier, on 15 sites a nm². It may react sooner. The adsorbate's atoms vibrate harmonically on a rigid slab, with imaginary modes and those under 50 cm⁻¹ raised to that, which understates the entropy of what is loosely bound.", "°C": [200, 300, 400], "rev-vdW-DF2_zero_point_change_on_adsorbing_eV": 0.01, "free_energy_of_adsorption_at_10_Pa_eV": {"rev-vdW-DF2": [0.61, 0.84, 1.07], "r²SCAN+rVV10": [0.38, 0.6, 0.83], "optB88-vdW": [0.51, 0.74, 0.96]}, "log10_rate_constant_per_s": {"rev-vdW-DF2": [10.3, 11.2, 11.7], "r²SCAN+rVV10": [7.8, 9.1, 9.9], "optB88-vdW": [9.2, 10.2, 10.9], "range": [2.5, 2.1, 1.8]}, "unbound_at_this_structure_or_too_weakly_bound_for_a_rate_in": ["RPBE"]}, "in_rev-vdW-DF2": {"bonded": "Cl to 1 Rh", "bonds_to_the_slab_Å": {"Cl1–Rh(s)": [2.82]}, "own_bonds_Å": {"Cl1–Si2": 2.05, "Si2–Cl3": 2.03, "Si2–Cl4": 2.04, "Si2–Cl5": 2.04}, "bader_charge_e": 0.01, "bader_charges_e": {"Cl1": -0.7, "Si2": 2.84, "Cl3": -0.71, "Cl4": -0.71, "Cl5": -0.71}, "work_function_eV": {"clean": 5.43, "with_it": 4.72}, "d_band_centre_of_the_bonded_atoms_when_clean_eV": -1.77, "largest_move_of_a_slab_atom_Å": 0.04, "wavenumbers_cm-1": "18 20 29 33 33 36 136 137 194 200 201 382 546 561 593", "poses_and_their_eV_above_it_on_the_structures_mesh": [["Cl to 1 Rh", 0.0], ["no bond to the slab", 0.0]], "structure_Å": "Cl1 0.00 0.00 2.84; Si2 1.63 -0.95 3.64; Cl3 1.50 -0.91 5.67; Cl4 3.33 0.00 3.03; Cl5 1.66 -2.89 2.98; Rh(s) 0.30 -0.18 0.04"}, "run_times": ["a search for a fragment's poses with the learned potential PET-MAD (69 atoms): 335 s on 16 vCPUs (AMD EPYC).", "relaxations with a learned potential, and not DFT (69 atoms): 15 s on one shared H100.", "rev-vdW-DF2 relaxation of a slab, 5 runs (64 to 69 atoms): 27 to 450 s each on 16 vCPUs (AMD EPYC, Intel Xeon).", "rev-vdW-DF2 single point on a slab, with a search for lower electronic states, 3 runs (64 to 69 atoms): 18 to 436 s each on 16 vCPUs (AMD EPYC, Intel Xeon).", "r²SCAN+rVV10 single point on a slab, with a search for lower electronic states, 2 runs (64 to 69 atoms): 101 to 147 s each on 16 vCPUs (AMD EPYC).", "optB88-vdW single point on a slab, with a search for lower electronic states, 2 runs (64 to 69 atoms): 40 to 43 s each on 16 vCPUs (AMD EPYC).", "RPBE single point on a slab, with a search for lower electronic states, 2 runs (64 to 69 atoms): 29 to 213 s each on 16 vCPUs (AMD EPYC, Intel Xeon).", "rev-vdW-DF2 force constants of an adsorbate by finite differences in the DFT code (69 atoms): 380 s on 16 vCPUs (AMD EPYC)."]}